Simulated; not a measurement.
{"formula": "CaAg7Zn5", "space_group": "Imm2", "property": "plasma frequency and Fermi velocity", "method": {"name": "r²SCAN", "program": "The DFT code and BoltzTraP2 26.3.1", "known_error": "In our tests on 28 metals, its plasma frequencies missed the measured ones by 13% in the median and were mostly too high, most of all in the magnets Fe and FeSn, at 1.7 and 2.6 times the measured."}, "notes": ["BoltzTraP2 interpolated the bands from 1219 irreducible k-points. The sums over the Fermi surface are at 300 K, without spin–orbit coupling. The plasma frequency is Drude's, unscreened. All electrons are taken to have one mean free path λ, which isn't calculated. Correlations that make electrons heavier are left out."], "structure": {"cell": {"a": 5.184, "b": 9.223, "c": 9.28}, "sites": [["Ca", "2a", 0, 0, 0], ["Ag", "2a", 0, 0, 0.3463], ["Ag", "2a", 0, 0, 0.6502], ["Ag", "2b", 0, 0.5, 0.2805], ["Ag", "4d", 0, 0.2906, 0.5064], ["Ag", "4d", 0, 0.3484, 0.0017], ["Zn", "2b", 0, 0.5, 0.7285], ["Zn", "8e", 0.2502, 0.2529, 0.7542]], "relaxed_in": "r²SCAN", "starting_structure": "a calculated one from the Alexandria database"}, "values": {"plasma_frequency_eV": 6.04, "rms_fermi_velocity_1e5_m_per_s": 8.74, "resistivity_times_mean_free_path_1e-16_ohm_m2": 12.2, "lowest_plasma_frequency_eV": 5.88, "highest_plasma_frequency_eV": 6.19, "resistivity_times_mean_free_path_along_best_axis_1e-16_ohm_m2": 11.4, "resistivity_times_mean_free_path_along_worst_axis_1e-16_ohm_m2": 12.9}, "ground_state": {"method": "r²SCAN", "program": "dft", "energy_above_hull_meV_per_atom": 2, "magnetic_order": "none"}, "notes_on_the_results": {"notes": ["The plasma frequency is 6.19 eV along b, 6.05 along c and 5.88 along a, with a root mean square of 6.04. On their own k-mesh, these sums have 0.31 states per eV and atom at the Fermi level.", "The resistivity times λ is 11.4 × 10⁻¹⁶ Ω m² along b, 12.3 along c and 12.9 along a, with a harmonic mean of 12.2."]}, "run_times": {"this_property": ["r²SCAN single point with band energies, 8 runs (13 atoms, 256 k-points): from 16 s (bands at 59 k-points) to 72 s (bands at 609 k-points) on 16 vCPUs (AMD EPYC), summing to 6.3 min.", "BoltzTraP2, band interpolation and Boltzmann transport, 4 runs (13 atoms, 6 bands): from 8 s (59 irreducible k-points) to 15 s (1,219 irreducible k-points) on 4 vCPUs (AMD EPYC), summing to 44 s.", "Together these used 1.7 vCPU-hours."]}}